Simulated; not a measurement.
{"formula": "NaBS2", "space_group": "R-3c", "property": "point defect", "of": {"defect": "B on S's site", "site": ["S", "18e", 0.8764, 0, 0.25]}, "method": {"name": "HSE06 supercell at one k-point, with the atoms held where r²SCAN left them after a search in PBEsol, and corrected for its size", "program": "VASP 6.6.1, with our DFT code for the band gap and the permittivities, and pydefect 0.10.1 for the correction", "known_error": "This sort of defect wasn't checked systematically, but donors' levels deeper than 0.1 eV were 0.3 eV from measured ones on average, and anion vacancies' 0.5 eV; it binds localised holes less deeply than our study in r²SCAN, by up to 2 eV in the widest gaps."}, "notes": ["Only the nearest neighbours are listed, so longer bonds may be left out.", "The remaining notes are on the crystal's structure and ground state.", "The gap in r²SCAN is typically 20 to 30% too narrow, by our tests."], "caution": "Some of these results are doubtful; see the notes after them.", "structure": {"cell": {"a": 15.09, "c": 7.475}, "sites": [["Na", "18e", 0.4624, 0, 0.25], ["B", "18e", 0.1182, 0, 0.25], ["S", "18e", 0.2354, 0, 0.25], ["S", "18e", 0.8764, 0, 0.25]], "relaxed_in": "r²SCAN", "starting_structure": "a measured one from the Crystallography Open Database"}, "values": {"host_band_gap_eV": 3.5, "stable_charges": [2, 1, 0, -1, -2], "transition_levels": [{"charges": "+2/+1", "above_valence_band_eV": 0.5, "below_conduction_band_eV": 3.0}, {"charges": "+1/0", "above_valence_band_eV": 0.91, "below_conduction_band_eV": 2.59}, {"charges": "0/-1", "above_valence_band_eV": 1.81, "below_conduction_band_eV": 1.68}, {"charges": "-1/-2", "above_valence_band_eV": 3.38, "below_conduction_band_eV": 0.12}]}, "ground_state": {"method": "r²SCAN", "program": "our DFT code", "energy_above_hull_meV_per_atom": 3, "magnetic_order": "none"}, "notes_on_the_results": {"notes": ["Charges from +3 to −3 were calculated, in a supercell of 48 atoms whose images lie 10.0 Å apart. There, at one mean-value k-point, away from Γ, VASP relaxed 24 defect structures with PBEsol, and then, with r²SCAN, the best at each charge that the defect held. A relaxation stops, often at its first step in the second functional, once it is predicted to gain under 4 meV more in the first or 8 meV in the second, and that gain is counted. One that runs out of steps may have up to 50 meV left. The size correction (after Kumagai and Oba) uses a static permittivity of 7.4 to 9.5 by axis. Of two sites it is on the one that is lowest at a charge of −3, by 2.06 eV in PBEsol. Its other charges were started only there, and on another site its levels may differ.", "VASP then ran HSE06 on five of the defect's structures and on the perfect cell, with the atoms held. Those are the states that were stable in r²SCAN or might become so, and the hybrid hasn't tested any other charge. The valence-band top is the perfect cell's highest level, moved by r²SCAN's step from its k-point to the true top, and the gap of 3.5 eV is HSE06's by our DFT code.", "As the Fermi level rises through the gap, the defect's charge goes from +2 to +1, then 0, then −1, then −2. (+2/+1) lies 0.50 eV above the valence-band top and 3.00 eV below the conduction-band bottom. (+1/0) lies 0.91 eV above the valence-band top and 2.59 eV below the conduction-band bottom. (0/−1) lies 1.81 eV above the valence-band top and 1.68 eV below the conduction-band bottom. (−1/−2) lies 3.38 eV above the valence-band top and 0.12 eV below the conduction-band bottom.", "Counting from the valence-band top, the study from r²SCAN's energies, in the same gap, has (+2/+1) at 0.57 eV; (+1/0) unsettled at 0.72 eV; (0/−1) at 1.89 eV; (−1/−2) at 3.34 eV. That study's energy at a charge of 0 isn't plain r²SCAN's, whose self-interaction tends to spread a carrier. The trapped hole's energy is taken from its orbital, as calculated in the same structure without that carrier.", "At a charge of −2, with one unpaired electron and 48% of the atoms' spin on one B, it has 3 B at 1.66 to 1.75 Å, where S had 2 B at 1.83 Å, and lies 1.3 Å off the site, and one B atom has moved 0.8 Å towards the defect's site. At a charge of −1, it has 3 B at 1.66 to 1.71 Å, where S had 2 B at 1.83 Å, and lies 1.4 Å off the site, and one B atom has moved 0.9 Å towards the defect's site. At a charge of 0, with one unpaired electron and 63% of the atoms' spin on two B, it has 3 B at 1.68 to 1.90 Å and 1 S at 1.94 Å, where S had 2 B at 1.83 Å, and lies 1.1 Å off the site, and one S atom has moved 1.6 Å towards the defect's site. At a charge of +1, it has 2 B at 1.64 Å and 1 S at 1.77 Å, where S had 2 B at 1.83 Å, and lies 0.6 Å off the site, and one S atom has moved 1.4 Å towards the defect's site. At a charge of +2, with one unpaired electron and 86% of the atoms' spin on two S and three B, it has 2 B at 1.66 Å and 2 S at 1.77 Å, where S had 2 B at 1.83 Å, and lies 0.4 Å off the site, and one S atom has moved 1.8 Å towards the defect's site.", "With self-interaction taken out, the study in r²SCAN traps a hole 1.89 eV from the valence-band top, at a charge of 0. Methods can differ by half an eV or more on such a carrier, even on one structure.", "That near the conduction-band bottom, and at so high a charge, (−1/−2) may not lie in the gap at all, given the error of the correction for the cell's size.", "HSE06 often makes so wide a gap too narrow, by a few tenths of an eV or, in the widest, by over 2 eV, so levels may lie further from one edge or both than is given, and one just inside the true gap may be missed."]}, "run_times": {"this_property": ["Our DFT code, r²SCAN single point (24 atoms, 3×3×3 k-mesh): 10 s on 4 vCPUs (Intel Xeon).", "Our DFT code, HSE06 single point with band energies (24 atoms, 3×3×3 k-mesh, bands at 2 k-points): 94 s on 16 vCPUs (Intel Xeon).", "Our DFT code, r²SCAN single point with band energies (24 atoms, 54 k-points, bands at 4 k-points): 15 s on 4 vCPUs (Intel Xeon).", "Our DFT code, r²SCAN DFPT Γ-point phonons, permittivity and Born charges with their ground state (24 atoms, 32 k-points, further k-points of its own for the field's response): 1.8 min on 16 vCPUs (Intel Xeon).", "pydefect, finite-size charge corrections, 35 runs: 2 to 6 s each on 4 vCPUs, summing to 1.8 min.", "Its runs, timed or not, include those on the perfect crystal, and the semilocal search for the defect's structures."]}}